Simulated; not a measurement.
{"formula": "SrSe", "space_group": "Fm-3m", "property": "point defect", "of": {"defect": "interstitial Li"}, "method": {"name": "HSE06 supercell at one k-point, with the atoms held where r²SCAN+rVV10 left them after a search in PBEsol, and corrected for its size", "program": "VASP 6.6.1, with our DFT code for the band gap and the permittivities, and pydefect 0.10.1 for the correction"}, "notes": ["Charges from +1 to −1 were calculated, in a supercell of 54 atoms whose images lie 13.2 Å apart. There, at one mean-value k-point, away from Γ, VASP relaxed four defect structures with PBEsol, and then, with r²SCAN+rVV10, the best at each charge that the defect held. A relaxation stops, often at its first step in the second functional, once it is predicted to gain under 4 meV more in the first or 8 meV in the second, and that gain is counted. One that runs out of steps may have up to 50 meV left. The size correction (after Kumagai and Oba) uses a static permittivity of 10.2.", "Only its likeliest places were calculated, so a lower one may have been missed. Only the nearest neighbours are listed, so longer bonds may be left out.", "The remaining notes are on the crystal's structure and ground state.", "The gap in r²SCAN+rVV10 is typically 20 to 30% too narrow, by our tests."], "caution": "Some of these results are doubtful; see the notes after them.", "structure": {"cell": {"a": 6.243}, "sites": [["Sr", "4a", 0, 0, 0], ["Se", "4b", 0.5, 0.5, 0.5]], "relaxed_in": "r²SCAN+rVV10", "starting_structure": "a measured one from the Crystallography Open Database"}, "values": {"host_band_gap_eV": 3.06, "stable_charges": [1, 0], "transition_levels": [{"charges": "+1/0", "above_valence_band_eV": 3.02, "below_conduction_band_eV": 0.05, "kind": "shallow donor"}]}, "ground_state": {"method": "r²SCAN+rVV10", "program": "our DFT code", "energy_above_hull_meV_per_atom": 0, "magnetic_order": "none"}, "notes_on_the_results": {"notes": ["VASP then ran HSE06 on two of the defect's structures and on the perfect cell, with the atoms held. Those are the states that were stable in r²SCAN or might become so, and the hybrid hasn't tested any other charge. The valence-band top is the perfect cell's highest level, moved by r²SCAN's step from its k-point to the true top, and the gap of 3.1 eV is HSE06's by our DFT code.", "As the Fermi level rises through the gap, the defect's charge goes from +1 to 0. (+1/0) is shallow: no deeper state of its electron was found, and a hydrogen-like model with a calculated band mass of 0.39 free-electron masses binds it by roughly 0.05 eV. No negative state was found to be stable in the gap.", "Counting from the valence-band top, the study from r²SCAN+rVV10's energies, in the same gap, has (+1/0) shallow, about 0.05 eV from the conduction-band bottom by a hydrogen-like model.", "At a charge of +1, it has 4 Se at 2.57 Å and 4 Sr at 2.94 Å.", "In HSE06 some of the charge is in a band at a charge of 0, so that state is left out.", "These further numbers aren't settled. A state at a charge of 0 isn't counted, since some of the charge is in a band. If it is counted, then by HSE06's own states, at +1 and 0, (+1/0) lies 0.13 eV inside the conduction band. The energy of so spread an electron depends on the cell. At its one k-point, the perfect crystal's lowest empty level lies 0.41 eV above the conduction-band bottom, and the electron gains up to 0.08 eV by exchange with itself.", "A shallow level's depth isn't the hybrid's own, since the model takes its mass and permittivity from the study in r²SCAN. HSE06 often makes so wide a gap too narrow, by a few tenths of an eV or, in the widest, by over 2 eV, so levels may lie further from one edge or both than is given, and one just inside the true gap may be missed."], "on_the_method": {"known_error": "This sort of defect wasn't checked systematically, but donors' levels deeper than 0.1 eV were 0.3 eV from measured ones on average, and anion vacancies' 0.5 eV."}}, "run_times": {"this_property": ["Our DFT code, r²SCAN single point, 2 runs (2 atoms): 4 s (5×5×5 k-mesh) and 5 s (9×9×9 k-mesh) on 4 vCPUs (AMD EPYC).", "Our DFT code, r²SCAN single point with band energies, 2 runs (2 atoms, 5×5×5 k-mesh): 3 s (bands at 6 k-points) and 5 s (bands at 46 k-points) on 4 vCPUs (AMD EPYC).", "Our DFT code, HSE06 single point with band energies (2 atoms, 5×5×5 k-mesh, bands at 1 k-point): 9 s on 16 vCPUs (Intel Xeon).", "Our DFT code, r²SCAN single point with band energies (2 atoms, 7×7×7 k-mesh, bands at 4 k-points): 6 s on 4 vCPUs (Intel Xeon).", "Our DFT code, r²SCAN DFPT Γ-point phonons, permittivity and Born charges with their ground state (2 atoms, 5×5×5 k-mesh, further k-points of its own for the field's response): 25 s on 4 vCPUs (Intel Xeon).", "pydefect, finite-size charge corrections, 5 runs: 2 s each on 4 vCPUs (AMD EPYC), summing to 10 s.", "Its runs, timed or not, include those on the perfect crystal, and the semilocal search for the defect's structures."]}}